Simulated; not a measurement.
{"formula": "Rb2Se2", "space_group": "P-62m", "property": "point defect", "of": {"defect": "N on Se's site", "site": ["Se", "2e", 0, 0, 0.3045]}, "method": {"name": "HSE06 supercell at one k-point, with the atoms held where r²SCAN+rVV10 left them after a search in PBEsol, and corrected for its size", "program": "VASP 6.6.1, with our DFT code for the band gap and the permittivities, and pydefect 0.10.1 for the correction"}, "notes": ["Charges from +1 to −1 were calculated, in a supercell of 48 atoms whose images lie 11.1 Å apart. There, at one mean-value k-point, away from Γ, VASP relaxed 14 defect structures with PBEsol, and then, with r²SCAN+rVV10, the best at each charge that the defect held. A relaxation stops, often at its first step in the second functional, once it is predicted to gain under 4 meV more in the first or 8 meV in the second, and that gain is counted. One that runs out of steps may have up to 50 meV left. The size correction (after Kumagai and Oba) uses a static permittivity of 4.7 to 6.8 by axis. Of two sites it is on the one that is lowest at a charge of −1, by 0.07 eV in PBEsol. Its other charges were started only there, and on another site its levels may differ.", "Each charge's spin was chosen at a k-point that splits degenerate levels, and in PBEsol unless another came close there, so a higher one may be the true one. Only the nearest neighbours are listed, so longer bonds may be left out.", "The remaining notes are on the crystal's structure and ground state.", "A real form can lie above another if it is made at high pressure or temperature. DFT can also misrank two forms, as r²SCAN puts rutile above anatase, and hcp Co above bcc.", "The gap in r²SCAN+rVV10 is typically 20 to 30% too narrow, by our tests."], "caution": "Some of these results are doubtful; see the notes after them.", "values": {"host_band_gap_eV": 1.87, "stable_charges": [1, 0], "transition_levels": [{"charges": "+1/0", "above_valence_band_eV": 1.08, "below_conduction_band_eV": 0.8}]}, "structure": {"cell": {"a": 9.272, "c": 6.145}, "sites": [["Rb", "3f", 0.3134, 0, 0], ["Rb", "3g", 0.6479, 0, 0.5], ["Se", "2e", 0, 0, 0.3045], ["Se", "4h", "1/3", "2/3", 0.1969]], "relaxed_in": "r²SCAN+rVV10", "starting_structure": "a calculated one from the Materials Project"}, "ground_state": {"method": "r²SCAN+rVV10", "program": "our DFT code", "energy_above_hull_meV_per_atom": 14, "magnetic_order": "none"}, "notes_on_the_results": {"notes": ["VASP then ran HSE06 on three of the defect's structures and on the perfect cell, with the atoms held. Those are the states that were stable in r²SCAN or might become so, and the hybrid hasn't tested any other charge. The valence-band top is the perfect cell's highest level, moved by r²SCAN's step from its k-point to the true top, and the gap of 1.9 eV is HSE06's by our DFT code.", "As the Fermi level rises through the gap, the defect's charge goes from +1 to 0. (+1/0) lies 1.08 eV above the valence-band top and 0.80 eV below the conduction-band bottom. No negative state was found to be stable in the gap.", "Counting from the valence-band top, the study from r²SCAN+rVV10's energies, in the same gap, has (+1/0) at 0.93 eV.", "At a charge of 0, with one unpaired electron and 78% of the atoms' spin on one N, it has 1 Se at 1.84 Å, where Se had 1 Se at 2.40 Å, and lies 0.4 Å off the site. At a charge of +1, with two unpaired electrons and 74% of the atoms' spin on one N, it has 1 Se at 1.76 Å, where Se had 1 Se at 2.40 Å.", "Not every starting structure settled in the search for a distortion that traps a hole at a charge of −1, so a lower state at a charge of 0 may have been missed.", "The remaining notes are on the crystal's structure and ground state.", "The crystal lies 14 meV per atom above another structure of this formula, one built by analogy with a form of RbTe, in space group Pbam."], "on_the_method": {"known_error": "Only two deep acceptors' levels were checked, which were 0.06 and 0.13 eV deeper than measured."}}, "run_times": {"this_property": ["Our DFT code, r²SCAN single point, 2 runs (12 atoms): 17 s (36 k-points) and 27 s (96 k-points) on 4 vCPUs (AMD EPYC).", "Our DFT code, r²SCAN single point with band energies (12 atoms, 36 k-points, bands at 44 k-points): 20 s on 16 vCPUs (AMD EPYC).", "Our DFT code, r²SCAN single point with band energies, 2 runs (12 atoms, 36 k-points): 22 s (bands at 6 k-points) and 25 s (bands at 12 k-points) on 4 vCPUs (AMD EPYC).", "Our DFT code, HSE06 single point with band energies (12 atoms, 45 k-points, bands at 1 k-point): 81 s on 16 vCPUs (AMD EPYC).", "Our DFT code, r²SCAN single point with band energies (12 atoms, 80 k-points, bands at 4 k-points): 17 s on 4 vCPUs (AMD EPYC).", "Our DFT code, r²SCAN DFPT Γ-point phonons, permittivity and Born charges with their ground state (12 atoms, 45 k-points, further k-points of its own for the field's response): 79 s on 16 vCPUs (AMD EPYC).", "pydefect, finite-size charge corrections, 13 runs: 2 to 4 s each on 4 vCPUs (AMD EPYC), summing to 32 s.", "Its runs, timed or not, include those on the perfect crystal, and the semilocal search for the defect's structures."]}}